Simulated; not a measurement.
{"formula": "Cu2VGe", "space_group": "P4/mmm", "property": "magnetic ground state among collinear orders", "method": {"name": "r²SCAN", "program": "dft", "known_error": "On metals of V to Ni other than oxides and halides in our tests, it told rightly whether a magnet has a net moment or is an antiferromagnet in 82 of 96, made strong magnets' net moments 14% too large on average, and gave moments to 13 of 22 that have no magnetic order. Its competing phases and elements may have used any of our builds. Put on one zero, their energies agreed within 0.13 meV per atom in nine of ten, but about one magnetic run in fifty ended in another state."}, "notes": ["The moments are spins alone, and a site's is that within a sphere whose radius is about 0.4 of its atom's shortest bond.", "Plain r²SCAN's moments in the antiferromagnetic metals that we tested were about right where the measured ones are large, but 1 to 2 μB too high where those are about 2 μB or less. Plain r²SCAN also gives moments, small or large, to many metals that have no magnetic order."], "caution": "Some of these results are doubtful; see the notes after them.", "values": {"magnetic_order": "antiferromagnetic", "kind_of_order_is_decided_in_this_method": true, "net_moment_μB_per_formula_unit": 0.0, "site_moments_μB": {"V": [1.34, -1.34]}, "list_of_orders": [{"order": "the ground state's order (spins opposed in half of the V–V pairs at 3.60 Å and all at 3.94 Å)", "energy_meV_per_magnetic_atom": -24}, {"order": "spins opposed in none of the V–V pairs at 3.60 Å and all at 3.94 Å", "energy_meV_per_magnetic_atom": -16.5}, {"order": "spins opposed in half of the V–V pairs at 3.60 Å and none at 3.94 Å (0.8 μB on V)", "energy_meV_per_magnetic_atom": -6.9}, {"order": "parallel spins (0.7 μB on V)", "energy_meV_per_magnetic_atom": 0}]}, "structure": {"cell": {"a": 3.625, "c": 3.929}, "sites": [["Cu", "2e", 0, 0.5, 0.5], ["V", "1a", 0, 0, 0], ["Ge", "1c", 0.5, 0.5, 0]], "relaxed_in": "r²SCAN", "starting_structure": "a calculated one from the Alexandria database"}, "ground_state": {"method": "r²SCAN", "program": "dft", "energy_above_hull_meV_per_atom": 95}, "notes_on_the_results": {"notes": ["By their coarse meshes of k-points, the list's energies can be several meV off.", "Spins are opposed in half of the V–V pairs at 3.63 Å and in all at 3.93 Å. The spins form alternating (101) layers, 2.7 Å apart.", "This is the lowest state found from eight collinear starts. The list's distances and energies, per V, are from rougher runs with fewer k-points, on the structure relaxed from parallel spins. With the two compared states relaxed and with the full k-points, this state lies 28 meV per V below parallel spins. The list leaves out the state without moments, which lies at +21.", "In its magnetic order, a distortion strains the crystal by up to 0.3%, which is averaged out in the structure that is given."]}}